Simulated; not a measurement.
{"formula": "BaZn(CN2)2", "space_group": "Pbca", "property": "surface energy and band edges", "of": {"face": "(1 0 0)", "termination": "Zn, with N at 0.25 Å beneath it as cut"}, "method": {"name": "r²SCAN on a slab, with HSE06 for the band edges that are marked so", "program": "dft", "known_error": "In our tests on ten faces, ionisation energies were on average 0.4 eV off in HSE06 and 0.8 in r²SCAN, and up to 1.1 and 1.7 too low (MgO), and seven faces' affinities 0.3 and 0.4 eV off on average, and up to 0.9 and 1.2; the surface energy is untested."}, "notes": ["The band edges are the crystal's own, and leave out the face's states in the gap.", "The cut breaks 8.4 Ba–N (2.93 to 2.99 Å) and 2.8 Zn–N (2.00 Å) bonds per nm², for the two new faces together.", "The slab is bare and stoichiometric. A learned potential (PET-OMat) chose its cut and starting positions, from which r²SCAN relaxed it, with its middle held. A reconstruction may have been missed.", "The remaining notes are on the crystal's structure and ground state.", "The gap in r²SCAN is typically 20 to 30% too narrow, by our tests."], "caution": "Some of these results are doubtful; see the notes after them.", "structure": {"cell": {"a": 6.882, "b": 11.915, "c": 11.934}, "sites": [["Ba", "8c", 0.0385, 0.1599, 0.1283], ["Zn", "8c", 0.2217, 0.5816, 0.8753], ["C", "8c", 0.0209, 0.1122, 0.4245], ["C", "8c", 0.0967, 0.6329, 0.6699], ["N", "8c", 0.0086, 0.5809, 0.5973], ["N", "8c", 0.0917, 0.6523, 0.0068], ["N", "8c", 0.132, 0.0763, 0.3519], ["N", "8c", 0.1861, 0.6841, 0.7428]], "relaxed_in": "r²SCAN", "starting_structure": "a measured one from the Crystallography Open Database", "slab": {"atoms": 192, "thickness_A": 20.6, "surface_cell": {"a": 11.93, "b": 11.92, "gamma": 90.0}}}, "values": {"surface_energy_J_per_m2": 0.45, "ionisation_energy_eV": 5.13, "electron_affinity_eV": 1.09, "ionisation_energy_hse06_eV": 5.67, "electron_affinity_hse06_eV": 0.68, "gap_at_face_eV": 3.75, "filled_surface_states_above_valence_top_eV": 0.16, "empty_surface_states_below_conduction_bottom_eV": 0.13, "tensile_surface_stress_averaged_over_directions_N_per_m": -0.3, "outer_atoms_move_out_from_slab_middle_A": {"Zn": -0.59}}, "ground_state": {"method": "r²SCAN", "program": "dft", "energy_above_hull_meV_per_atom": 0, "magnetic_order": "none"}, "notes_on_the_results": {"notes": ["The lowest of the face's empty states lies only 1.22 eV under the vacuum level, and so may reach well outside the face."]}, "run_times": {"this_property": ["The learned potential PET-OMat, first guess at the structure, which DFT may not use (64 atoms): 15 s on 4 vCPUs (Intel Xeon).", "The learned potential PET-OMat, screening and relaxations of candidate slabs, 4 runs: from 4.2 min (at most 128 atoms, 1 face) to 24 min (at most 128 atoms, 9 faces) on 16 vCPUs (AMD EPYC), summing to 56 min.", "r²SCAN relaxation in a fixed cell, 9 runs (cell with vacuum): from 26 s (64 atoms, 6 k-points, 6 steps) to 2.5 min (192 atoms, 4 k-points, 6 steps) on 16 vCPUs (AMD EPYC), summing to 9.3 min.", "r²SCAN single point (128 atoms, 4 k-points, cell with vacuum): 4 s on one H100 GPU.", "r²SCAN single point, 12 runs: from 13 s (64 atoms, 6 k-points, cell with vacuum) to 1.8 min (192 atoms, 4 k-points, cell with vacuum) on 16 vCPUs (AMD EPYC), summing to 6.8 min.", "r²SCAN single point, 3 runs (64 atoms): from 39 s to 89 s (both of those: 18 k-points) on 4 vCPUs, summing to 3.1 min.", "r²SCAN single point with band energies, 6 runs: from 10 s (64 atoms, 8 k-points, bands at 1 k-point) to 5.0 min (192 atoms, 4 k-points, bands at 12 k-points, cell with vacuum) on 16 vCPUs (AMD EPYC), summing to 11 min.", "HSE06 single point with band energies (64 atoms, 8 k-points, bands at 2 k-points): 45 s on 32 vCPUs (AMD EPYC).", "HSE06 single point, 4 runs (4 k-points, cell with vacuum): from 77 s (64 atoms) to 5.8 min (128 atoms) on 16 vCPUs (AMD EPYC), summing to 9.9 min.", "Together these used 25 vCPU-hours and 4 s of an H100.", "These runs were for 5 cuts of its faces together."]}}